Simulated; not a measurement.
{"formula": "C6H2CdN2O4", "space_group": "P2_1/c", "property": "relaxed structure and formation energy", "method": {"name": "r²SCAN+rVV10", "program": "dft", "known_error": "On molecular and organic crystals with hydrogen in our tests, none with a Hubbard U, it put 14 formation energies 0.1 eV per atom below their measured enthalpies, and made volumes 5% too small, on average. Its competing phases and elements may have used any of our builds. Put on one zero, their energies agreed within 0.13 meV per atom in nine of ten, but about one magnetic run in fifty ended in another state."}, "notes": ["A learned potential took the relaxation's first steps, and DFT finished it. No distortion of lower symmetry was looked for, except any that an order of spins or orbitals brings, so the crystal may be unstable against one.", "The hull is built from a list of measured and predicted phases of these elements, in the same method. Most of those were relaxed by a learned potential and then loosely by DFT, which in a few left the potential's cell as it was.", "An organic compound can lie far above the hull and still keep, since its bonds change only over high barriers.", "The groups are judged by their atoms' distances, and leave out bonds to metals.", "A label such as C1 counts that element's sites, in the structure's order.", "The formation energy is relative to hcp Cd, graphite, O₂ molecules, N₂ molecules and H₂ molecules.", "Another structure of this formula may hold other molecules, as an isomer does, and then isn't a form of the same compound.", "The gap in r²SCAN+rVV10 is typically 20 to 30% too narrow, by our tests."], "values": {"formation_energy_eV_per_atom": -0.524, "energy_above_hull_meV_per_atom": 225, "cohesive_energy_eV_per_atom": 5.41, "band_gap_eV": 3.05, "gap_is_direct": false, "least_direct_gap_eV": 3.09, "density_g_per_cm3": 2.88, "volume_Å3_per_atom": 10.69, "magnetic_order": "none", "covalent_groups_of_non_metals_per_formula_unit": {"C6H2N2O4": 1}, "dimensions_of_bonding": 2, "is_polar": false, "nearest_neighbours_Å": {"C–H": 1.08, "C–O": 1.24, "C–N": 1.33, "Cd–O": 2.24}, "neighbours": {"Cd": "5 O at 2.24 to 2.47 Å and 1 N at 2.34 Å", "C1 and C3": "2 O at 1.24 to 1.27 Å (125 to 126° apart) and 1 C at 1.50 to 1.51 Å", "C2 and C4": "1 N at 1.33 to 1.34 Å and 2 C at 1.40 to 1.51 Å", "C5 and C6": "1 H at 1.08 to 1.09 Å, 1 N at 1.33 Å and 1 C at 1.39 Å (N–C–C 121 to 122°)", "O1, O3 and O4": "1 C at 1.24 to 1.26 Å and 1 Cd at 2.24 to 2.32 Å (C–O–Cd 112 to 128°)", "O2": "1 C at 1.27 Å and 2 Cd at 2.29 and 2.47 Å", "N1": "2 C at 1.33 and 1.34 Å (118° apart) and 1 Cd at 2.34 Å", "N2": "2 C at 1.33 Å (117° apart)", "H1 and H2": "1 C at 1.08 to 1.09 Å"}, "shortest_distances_of_other_pairs_Å": {"Cd–Cd": 3.9}, "lowest_mixture_of_other_formulas": [{"formula": "CdCO3", "space_group": "R-3c", "share_of_atoms": 0.333, "formation_energy_eV_per_atom": -1.547, "structure_is_from": "the Materials Project"}, {"formula": "C", "share_of_atoms": 0.308}, {"formula": "NH4HCO3", "space_group": "Pccn", "share_of_atoms": 0.167, "formation_energy_eV_per_atom": -0.965, "structure_is_from": "the Materials Project"}, {"formula": "N2", "space_group": "P4_2/mnm", "share_of_atoms": 0.1, "formation_energy_eV_per_atom": -0.047, "structure_is_from": "the Materials Project"}, {"formula": "NH4CH2O2N", "space_group": "Ibam", "share_of_atoms": 0.092, "formation_energy_eV_per_atom": -0.731, "structure_is_from": "the Materials Project"}], "energy_above_that_mixture_meV_per_atom": 225}, "measured": ["Measured at 292 K: a = 10.728 Å, b = 7.731 Å, c = 8.674 Å and β = 110.07° (Acta Crystallographica C, 2007; COD 2015877). The relaxed volume is 5.1% smaller. In the measured cell, the relaxed fractional coordinates put every atom but H within 0.16 Å of its measured place, and every H within 0.23 Å. A measured place of H is often rough, above all where it was found with X-rays, which hardly see H and put it too near the atom that it is bonded to.", "Measured: volume 11.26 Å³/atom (292 K, diffraction)."], "structure": {"cell": {"a": 10.48, "b": 7.744, "c": 8.597, "beta": 113.17}, "sites": [["Cd", "4e", 0.1423, 0.1386, 0.4664], ["C", "4e", 0.0857, 0.7405, 0.4016], ["C", "4e", 0.221, 0.7342, 0.8813], ["C", "4e", 0.2592, 0.0559, 0.8642], ["C", "4e", 0.2956, 0.63, 0.3507], ["C", "4e", 0.3692, 0.5414, 0.8377], ["C", "4e", 0.4402, 0.6777, 0.8028], ["O", "4e", 0.0052, 0.6262, 0.317], ["O", "4e", 0.0637, 0.6539, 1.0012], ["O", "4e", 0.2338, 0.097, 0.9903], ["O", "4e", 0.2609, 0.1592, 0.7523], ["N", "4e", 0.262, 0.5708, 0.8802], ["N", "4e", 0.4051, 0.6585, 0.3116], ["H", "4e", 0.3965, 0.0918, 0.329], ["H", "4e", 0.4723, 0.1521, 0.7316]], "relaxed_in": "r²SCAN+rVV10", "before_relaxation": {"source": "a measured one from the Crystallography Open Database", "space_group": "P2_1/c", "cell": {"a": 10.728, "b": 7.731, "c": 8.674, "beta": 110.07}, "sites": [["Cd", "4e", 0.136, 0.1426, 0.4608], ["C", "4e", 0.0824, 0.7425, 0.3925], ["C", "4e", 0.2149, 0.7308, 0.87], ["C", "4e", 0.2529, 0.0533, 0.847], ["C", "4e", 0.2891, 0.635, 0.3383], ["C", "4e", 0.3639, 0.5354, 0.835], ["C", "4e", 0.4335, 0.6704, 0.799], ["O", "4e", 0.007, 0.6301, 0.311], ["O", "4e", 0.06, 0.6546, 0.9935], ["O", "4e", 0.2282, 0.098, 0.9719], ["O", "4e", 0.2548, 0.1517, 0.734], ["N", "4e", 0.2551, 0.5659, 0.8725], ["N", "4e", 0.3991, 0.6654, 0.3022], ["H", "4e", 0.393, 0.0777, 0.3331], ["H", "4e", 0.4921, 0.1449, 0.7287]]}}, "notes_on_the_results": {"notes": ["Its volume ends 5% smaller than in the measured structure from which it began. The calculation leaves out thermal and zero-point expansion.", "Through its 5 O and 1 N, Cd shares an edge with 1 Cd. That count leaves out C.", "The strongest bonds, judged by their lengths, form layers, and the shortest contact between those is O–H at 2.29 Å. Between atoms other than H it is C–C at 3.11 Å.", "Another structure of this formula, a measured one (COD 2016929) in space group P2_1/c too but with its atoms arranged differently, lies 23 meV per atom below the crystal. That structure has a formation energy of −0.546 eV per atom and 10.7 Å³ per atom, and is listed with 60 atoms in its primitive cell. On its own mesh of k-points, that structure's gap is 2.4 eV in r²SCAN+rVV10.", "No moments survive from a start with parallel spins.", "The band gap is indirect, from a point near k = (0.51, 0.12, −0.04) to a point near k = (0, 0.42, 0). The least direct gap lies at a point near k = (0, 0.25, 0). Here k is in the reciprocal axes of the conventional cell."]}, "run_times": {"relaxation_and_ground_state": ["The learned potential PET-MAD, first guess at the structure, which DFT may not use (60 atoms): 18 s on 4 vCPUs (Intel Xeon).", "r²SCAN+rVV10 single point (60 atoms, 18 k-points, spin-polarised): 50 s on 4 vCPUs (Intel Xeon 6975P-C).", "r²SCAN+rVV10 relaxation (60 atoms, 18 k-points, 13 steps): 54 s on 16 vCPUs (Intel Xeon).", "r²SCAN+rVV10 relaxation, 2 runs (60 atoms, 2 steps): 3 s (16 k-points) and 4 s (72 k-points) on one H100 GPU.", "r²SCAN+rVV10 single point with band energies (60 atoms, 16 k-points, bands at 57 k-points): 19 s on 16 vCPUs (AMD EPYC).", "r²SCAN+rVV10 single point with band energies (60 atoms, 16 k-points, bands at 34 k-points): 29 s on 4 vCPUs (AMD EPYC 9R05).", "r²SCAN+rVV10 single point with band energies (60 atoms, 16 k-points, bands at 9 k-points): 3 s on one H100 GPU.", "Together these used 26 vCPU-minutes and 10 s of an H100."]}}